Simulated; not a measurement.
{"formula": "Zr6IrC4", "space_group": "Cmcm", "property": "Bader charges", "method": {"name": "r²SCAN, with Bader's analysis of the density", "program": "our DFT code", "known_error": "In our tests on over 100 crystals, our DFT code's and VASP's mean charges of an element differed by 0.01 e in the median, and by about 0.3 e at most, in perchlorates, where our DFT code's match a calculation with all the electrons."}, "notes": ["Sites are numbered by element in the order of the structure's list, and are given only where an element's atoms differ by 0.05 e or more.", "A Bader charge is not an oxidation state: in a salt it's usually smaller, and in an alloy it also counts how the atoms share the space.", "Our own script averages the atoms' charges, and gives any maximum of the density on a bond between two like atoms of a non-metal or metalloid to those atoms.", "Electrons between the atoms, as in an electride, count as an atom's unless the density has a maximum there.", "The values leave out spin–orbit coupling."], "structure": {"cell": {"a": 3.36, "b": 11.187, "c": 17.704}, "sites": [["Zr", "4a", 0, 0, 0], ["Zr", "4c", 0, 0.1584, 0.25], ["Zr", "8f", 0, 0.2765, 0.5784], ["Zr", "8f", 0, 0.4563, 0.1515], ["Ir", "4c", 0, 0.8377, 0.25], ["C", "8f", 0, 0.0906, 0.1217], ["C", "8f", 0, 0.3612, 0.0393]], "relaxed_in": "r²SCAN", "starting_structure": "a calculated one from the Alexandria database"}, "values": {"mean_charges_e": {"Zr": 1.79, "Ir": -2.37, "C": -2.09}, "charges_of_unlike_sites_e": {"Zr1": 1.93, "Zr2": 1.46, "Zr3": 1.93, "Zr4": 1.74}, "mean_basin_volumes_Å3": {"Zr": 13.0, "Ir": 28.3, "C": 15.0}}, "ground_state": {"method": "r²SCAN", "program": "our DFT code", "energy_above_hull_meV_per_atom": 13, "magnetic_order": "none"}, "run_times": {"this_property": ["Our DFT code, r²SCAN single point with Bader charges (22 atoms, 300 k-points): 27 s on 16 vCPUs (Intel Xeon)."]}}